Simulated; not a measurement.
{"subject": "InGaZnO₄ with Ta on 6.25% of the Ga sites (7.7×10²⁰ cm⁻³)", "series": ["Dopants on 6.25% of the Ga sites of InGaZnO₄ (7.7×10²⁰ cm⁻³)", "Ta on Ga in InGaZnO₄"], "host": {"name": "InGaZnO₄", "space_group": "R3m", "conventional_vectors_ang": {"a": [-1.655, 2.867, 0.0], "b": [3.311, 0.0, 0.0], "c": [0.0, 0.0, -25.765]}, "about": "Its lattice was relaxed beforehand in our DFT code, with r²SCAN. It's a crystal with its Ga and Zn in separate layers. Real IGZO has those mixed, and in transistors is mostly amorphous.", "conduction_edge_at": "Γ", "valence_edge_at": "0.33 of the way from Γ to Z"}, "cell": {"about": "One neutral dopant in a periodic cell with the undoped lattice, so the dopants form an ordered array, all of them substitutional, with no pairs, clusters or compensating defects. It doesn't show whether so much can be dissolved, or how much of it would be active in a real sample. In particular, one neutral dopant can't form a negative DX centre by taking another's electron.", "formula": "Zn16In16Ga15O64Ta", "nearest_dopants_apart_ang": 11.5, "vectors_ang": [[-6.621, 3.823, 8.588], [6.621, 3.823, 8.588], [0.0, 7.646, -8.588]]}, "structure": {"method": "r²SCAN in VASP 6.6.1 (our patched build), on a k-mesh of 3×3×3, through Γ, with our own optimiser. PBEsol first relaxed 6 starts with no symmetry in a cell of 63 atoms: the dopant on its site, with its neighbours moved out or in, with a bond broken in either of two ways, and shaken. r²SCAN then relaxed the lowest few there, each with the symmetry that it nearly had, and the best once more with no symmetry and a bond stretched. That search was repeated in a cell of 28 atoms, where free electrons cost more, and its best form, if new, was tried too. The lowest, and up to five others that might be lower at this concentration, were then relaxed in this cell. A form with less symmetry is taken only if it's lower by about 0.03 eV. In r²SCAN, a dopant whose valence differs from the replaced atom's began with a moment, and unless one is given lost it, or was lower without it. A hybrid's own relaxation, which wasn't run, might trap a carrier that this leaves free.", "known_error": "The search can miss a lower form for a dopant with two or more spare electrons. ", "site": "Ga site, beside 5 O", "point_group": "3m", "keeps_the_site's_symmetry": true, "dopant's_move_ang": 0.0, "bonds_ang": ["O 1.891", "O 1.891", "O 1.891", "O 1.966", "O 1.993"], "the_replaced_atom's_bonds_ang": ["O 1.911", "O 1.911", "O 1.911", "O 1.954", "O 1.971"], "atoms_near_the_dopant_ang": ["Ta 0.000 0.000 0.000", "O -1.638 0.945 -0.004", "O 0.000 -1.891 -0.004", "O 1.637 0.945 -0.004", "O 0.000 0.000 1.966", "O 0.000 0.000 -1.993", "Zn -1.717 0.991 -2.628", "Zn 0.000 -1.982 -2.628", "Zn 1.717 0.991 -2.628", "Ga 1.670 2.937 0.011", "Ga -1.709 -2.915 0.011", "Ga -1.670 2.937 0.011", "Ga -3.379 -0.023 0.011", "Ga 1.709 -2.915 0.011", "Ga 3.379 -0.023 0.011", "In -1.686 0.973 3.128", "In 0.000 -1.946 3.128", "In 1.685 0.973 3.129", "O 1.649 2.828 1.943", "O -1.624 -2.842 1.943", "O -1.649 2.828 1.943", "O -3.274 0.014 1.943", "O 1.624 -2.842 1.943", "O 3.274 0.014 1.943", "O 1.658 2.838 -1.942", "O -1.629 -2.855 -1.942", "O -1.658 2.838 -1.942", "O -3.287 0.017 -1.942", "O 1.629 -2.855 -1.942", "O 3.287 0.017 -1.942", "O 0.000 3.838 -0.018", "O -3.324 -1.919 -0.018", "O 3.324 -1.919 -0.018"]}, "lattice_strain": {"method": "r²SCAN in VASP 6.6.1 (our patched build): the doped cell's stress, less the undoped cell's and corrected for the plane waves' cutoff and the forces left on its atoms, over the host's stiffness. This is the strain that would free the cell, to first order, averaged over the dopant's orientations. It includes the free carriers' own effect. The bands below are at the undoped lattice, and the gap's further change is the undoped host's under this strain, in r²SCAN.", "known_error": "Against measured lattices, for 17 dopants in Si, Ge, diamond, GaAs, GaSb and two oxides, the median error in the strain over the dopants' density was 0.25 Å³, or 9%, with every sign right, which passed our check. In those oxides, Nb's in SrTiO₃ was 1% too large, and Sn's in In₂O₃ 37% too small. It has no layered host.", "mean_linear_strain_percent": 0.435, "by_axis_percent": {"across c": 0.521, "along c": 0.263}, "linear_strain_over_the_dopants'_density_ang3": 5.68, "gap's_further_change_eV": -0.046}, "bands": {"method": "Each method is a self-consistent run in VASP 6.6.1 (our patched build) on the structure above, with a Gaussian smearing of 0.08 eV and no spin–orbit coupling. Our own script unfolds its orbitals by projecting them on the host's Bloch states. A doped cell's band edge is where most of the weight of the host's edge state has gone, so the dopant's own states may lie in the gap beyond it. Where the dopant splits degenerate states, an edge or valley is the mean of those that fold onto one k-point of the cell. Changes are from the same cell with no dopant, and an edge's own shift is against the mean potential at the cores of the host's atoms beyond the dopant's neighbours. A share on an atom is that of the weight within all the atoms' spheres. Carriers count as free where over half of their orbital (or 35%, if that gives a whole number of them) lies on the host's few states nearest the edge, or nearly all on its nearest dozen, and the edge itself holds some. Two filled orbitals that share one such state evenly count as one. The plane waves reach 430 eV, with the PAW files Ga_d_GW, In_d_GW, O_GW, Ta_pv and Zn_GW. The undoped host's Fermi surface for that many carriers comes from fine k-meshes of its primitive cell, in the same method, at 0 K, and gives the rigid bands' values. The unfolded band's shift and slope at one pair of k-points then give the values with the dopant, and those with the same carriers in a uniform background in its place. Those points lie away from the array's Bragg planes, on HSE06's surface for the nearest of 0.5, 1, 2 or 3 carriers in the cell. An ordered array also slows an orbital just by mixing in the host's states that it folds nearby, as a random alloy wouldn't. So the slope is divided by that which the same mixture of up to 14 of the nearest would have in the rigid bands. The Fermi level and the edges keep the array's repulsion between those states, except among nearly level ones, whose mean is taken. The optical mass is ne²/ε₀ωp², with ωp unscreened, so a measured plasma edge lies lower by about √ε∞. It has no enhancement by phonons. None of these functionals has the carriers' dynamical screening, which narrows a real doped crystal's gap, and only the hybrid has part of their exchange. The absorption edge is the lowest vertical transition that the carriers don't block, whether or not it's allowed, with no excitons or band tails. The band that holds no carriers is taken to shift as its edge does. The array folds host states near the conduction edge onto each other, and the dopant's self-consistent potential mixes them. The scattering potential is the root-mean-square matrix element between those that first become nearly level, about 1.09 eV from the edge and 0.60 Å⁻¹ apart, times the cell's volume. Where a second band is nearly level at the same wavevector, the mean includes the element with it too, which may be zero by symmetry. In the Born approximation the rate of scattering between them goes as its square. It isn't a mobility, and says nothing of scattering between other states. It's left out where the dopant mixes them strongly with further levels. Levels are from the doped cell's valence edge, and their ranges are over the k-points that were run. The dopant's own are the states with over a quarter of their weight on it, within the energies that were looked at.", "known_error": "The masses missed our check against measured plasma energies: for 10 pairs of host and dopant, HSE06's median error was 32%, and the meta-GGAs' 19 to 34%. In HSE06, Mo in In₂O₃ got no mass, and counts as a miss. P in Ge was within 1%, Sn in In₂O₃ about 10% too light, C in GaAs 45% too heavy, and Nb in SrTiO₃ 65% too light. Two labs' masses for Al in ZnO themselves differ by a factor of 1.8. The rise of the absorption edge, or of the Fermi level over the valence edge, missed our check: for 10 donors in oxides and GaN, HSE06's was always above the measured one, by a median of 0.24 eV, or 82%, and the meta-GGAs' by 0.23 to 0.29 eV. It had the right order in 39 of the 41 pairs of one lab's samples that differ by over 0.05 eV. The gap's narrowing by carriers missed our check: for Si in β-Ga₂O₃ and Zn in GaAs, HSE06 gave only about 12% of that inferred from measurements, and the meta-GGAs about 5%. In our tests on F in ZnO and Al in Si, a cutoff of 620 eV with finer grids moved the meta-GGAs' change of gap, Fermi level and mass by at most 1%. For Al in 54 atoms of Si, a finer k-mesh moved HSE06's by 3%, 1% and under 1%. The array's shape matters. For 147 dopants in two shapes of cell, scaled to one concentration, r²SCAN's change of gap differed by a median of 0.012 eV (28% of it), and for one in ten by over 0.04 eV, or more than its own size. Between two shapes of cell, for 120 donors and acceptors in r²SCAN, the dopant's effect on the Fermi level differed by a median of 0.006 eV (2% of its depth), and for one in ten by over 0.04 eV (9%). Its effect on the mass differed by under 4% of the mass for nine in ten.", "r²SCAN, a meta-GGA": {"k_mesh": "3×3×3, through Γ", "spin": "It was run without spin.", "outcome": "Each dopant gives 2 free electrons to the host's conduction band, or 1.5×10²¹ cm⁻³.", "undoped_gap_eV": 1.746, "gap_change_eV": 0.018, "conduction_edge": {"shift_eV": -0.022, "weight_kept_percent": 99, "on_the_dopant_percent": 0.6}, "valence_edge": {"shift_eV": -0.04, "weight_kept_percent": 91, "on_the_dopant_percent": 0.1}, "free_electrons": {"with_the_dopant": {"fermi_level_above_the_conduction_edge_eV": 1.382, "fermi_level_above_the_valence_edge_eV": 3.146, "absorption_edge's_rise_eV": 1.419, "optical_mass_in_electron_masses": 0.507, "unscreened_plasma_energy_eV": 2.04}, "undoped_in_a_uniform_background": {"gap_change_eV": 0.0, "fermi_level_above_the_conduction_edge_eV": 1.423, "absorption_edge's_rise_eV": 1.442, "optical_mass_in_electron_masses": 0.495, "unscreened_plasma_energy_eV": 2.07}, "undoped_with_rigid_bands": {"fermi_level_above_the_conduction_edge_eV": 1.415, "absorption_edge's_rise_eV": 1.434, "optical_mass_in_electron_masses": 0.496, "optical_mass_by_axis": {"across c": 0.457, "along c": 0.598}, "unscreened_plasma_energy_eV": 2.06, "states_at_the_fermi_level_per_eV_cm3": 2.2e+21}}, "band_at_the_fermi_surface": {"slope_over_the_undoped_band's": 0.98, "with_only_the_seven_nearest_put_down_to_the_array": 0.98, "with_the_array's_own_slowing": 0.97, "weight_kept_percent": 97, "on_the_dopant_percent": 1.6, "mostly_in_its_shell": "d", "on_the_replaced_atom_when_undoped_percent": 1.0}, "scattering_potential_for_electrons_eV_ang3": 28.0, "dopant's_own_levels": [{"shell": "d", "lies": "in the conduction band", "mean_eV": 3.87, "range_eV": [3.82, 3.96], "filled_percent": 0, "on_the_dopant_percent": 62}, {"shell": "d", "lies": "in the conduction band", "mean_eV": 4.41, "range_eV": [4.35, 4.46], "filled_percent": 0, "on_the_dopant_percent": 50}], "energies_looked_at_eV": [-1.2, 5.3]}, "TASK, a meta-GGA made for band gaps": {"k_mesh": "3×3×3, through Γ", "spin": "It was run without spin.", "outcome": "Each dopant gives 2 free electrons to the host's conduction band, or 1.5×10²¹ cm⁻³.", "undoped_gap_eV": 2.672, "gap_change_eV": -0.025, "conduction_edge": {"shift_eV": -0.07, "weight_kept_percent": 99, "on_the_dopant_percent": 0.8}, "valence_edge": {"shift_eV": -0.045, "weight_kept_percent": 91, "on_the_dopant_percent": 0.1}, "free_electrons": {"with_the_dopant": {"fermi_level_above_the_conduction_edge_eV": 1.295, "fermi_level_above_the_valence_edge_eV": 3.943, "absorption_edge's_rise_eV": 1.297, "optical_mass_in_electron_masses": 0.531, "unscreened_plasma_energy_eV": 2.0}, "undoped_in_a_uniform_background": {"gap_change_eV": -0.039, "fermi_level_above_the_conduction_edge_eV": 1.341, "absorption_edge's_rise_eV": 1.328, "optical_mass_in_electron_masses": 0.501, "unscreened_plasma_energy_eV": 2.05}, "undoped_with_rigid_bands": {"fermi_level_above_the_conduction_edge_eV": 1.326, "absorption_edge's_rise_eV": 1.352, "optical_mass_in_electron_masses": 0.505, "optical_mass_by_axis": {"across c": 0.455, "along c": 0.647}, "unscreened_plasma_energy_eV": 2.05, "states_at_the_fermi_level_per_eV_cm3": 2.2e+21}}, "band_at_the_fermi_surface": {"slope_over_the_undoped_band's": 0.95, "with_only_the_seven_nearest_put_down_to_the_array": 0.95, "with_the_array's_own_slowing": 0.94, "weight_kept_percent": 93, "on_the_dopant_percent": 4.2, "mostly_in_its_shell": "d", "on_the_replaced_atom_when_undoped_percent": 1.2}, "scattering_potential_for_electrons_eV_ang3": 28.0, "dopant's_own_levels": [{"shell": "d", "lies": "in the conduction band", "mean_eV": 4.23, "range_eV": [4.14, 4.28], "filled_percent": 0, "on_the_dopant_percent": 58}, {"shell": "d", "lies": "in the conduction band", "mean_eV": 4.3, "range_eV": [4.27, 4.35], "filled_percent": 0, "on_the_dopant_percent": 68}, {"shell": "d", "lies": "in the conduction band", "mean_eV": 5.02, "range_eV": [4.96, 5.11], "filled_percent": 0, "on_the_dopant_percent": 56}], "energies_looked_at_eV": [-1.1, 6.1]}, "LAK, a meta-GGA made for gaps and bonding": {"k_mesh": "3×3×3, through Γ", "spin": "It was run without spin.", "outcome": "Each dopant gives 2 free electrons to the host's conduction band, or 1.5×10²¹ cm⁻³.", "undoped_gap_eV": 1.978, "gap_change_eV": 0.031, "conduction_edge": {"shift_eV": -0.009, "weight_kept_percent": 99, "on_the_dopant_percent": 0.7}, "valence_edge": {"shift_eV": -0.04, "weight_kept_percent": 91, "on_the_dopant_percent": 0.1}, "free_electrons": {"with_the_dopant": {"fermi_level_above_the_conduction_edge_eV": 1.351, "fermi_level_above_the_valence_edge_eV": 3.361, "absorption_edge's_rise_eV": 1.401, "optical_mass_in_electron_masses": 0.507, "unscreened_plasma_energy_eV": 2.04}, "undoped_in_a_uniform_background": {"gap_change_eV": 0.02, "fermi_level_above_the_conduction_edge_eV": 1.39, "absorption_edge's_rise_eV": 1.43, "optical_mass_in_electron_masses": 0.494, "unscreened_plasma_energy_eV": 2.07}, "undoped_with_rigid_bands": {"fermi_level_above_the_conduction_edge_eV": 1.387, "absorption_edge's_rise_eV": 1.406, "optical_mass_in_electron_masses": 0.495, "optical_mass_by_axis": {"across c": 0.456, "along c": 0.596}, "unscreened_plasma_energy_eV": 2.07, "states_at_the_fermi_level_per_eV_cm3": 2.2e+21}}, "band_at_the_fermi_surface": {"slope_over_the_undoped_band's": 0.97, "with_only_the_seven_nearest_put_down_to_the_array": 0.97, "with_the_array's_own_slowing": 0.97, "weight_kept_percent": 96, "on_the_dopant_percent": 1.8, "mostly_in_its_shell": "d", "on_the_replaced_atom_when_undoped_percent": 1.1}, "scattering_potential_for_electrons_eV_ang3": 25.0, "dopant's_own_levels": [{"shell": "d", "lies": "in the conduction band", "mean_eV": 4.03, "range_eV": [3.99, 4.16], "filled_percent": 0, "on_the_dopant_percent": 67}, {"shell": "d", "lies": "in the conduction band", "mean_eV": 4.55, "range_eV": [4.45, 4.61], "filled_percent": 0, "on_the_dopant_percent": 51}], "energies_looked_at_eV": [-1.2, 5.5]}, "no_result": {"HSE06": "It wasn't run in this cell."}, "agreement": "The methods agree on the number of free carriers. At the undoped lattice the gap widens in r²SCAN and LAK, and narrows in TASK. Against the rigid bands', the optical mass changes by no more than 8% in r²SCAN, TASK and LAK."}, "run_times": ["PBEsol relaxation of a doped cell in VASP, 12 runs (28 to 63 atoms): 91 to 1,441 s each on 8 vCPUs (AMD EPYC, Intel Xeon).", "r²SCAN relaxation of a doped cell in VASP, 14 runs (28 to 112 atoms): 220 to 15,936 s each on 32 vCPUs (AMD EPYC, Intel Xeon).", "r²SCAN relaxation of a doped cell in VASP, 2 runs (28 atoms): 741 to 1,486 s each on 16 vCPUs (Intel Xeon).", "r²SCAN bands of the doped cell in VASP (112 atoms): 2,008 s on 32 vCPUs (AMD EPYC).", "r²SCAN bands of the undoped cell in VASP (112 atoms): 1,298 s on 32 vCPUs (AMD EPYC).", "r²SCAN bands of the undoped cell with carriers in a uniform background in VASP (112 atoms): 1,754 s on 32 vCPUs (AMD EPYC).", "TASK bands of the doped cell in VASP (112 atoms): 2,076 s on 32 vCPUs (Intel Xeon).", "TASK bands of the undoped cell in VASP (112 atoms): 2,942 s on 32 vCPUs (AMD EPYC).", "TASK bands of the undoped cell with carriers in a uniform background in VASP (112 atoms): 4,669 s on 32 vCPUs (AMD EPYC).", "LAK bands of the doped cell in VASP (112 atoms): 1,511 s on 32 vCPUs (AMD EPYC).", "LAK bands of the undoped cell in VASP (112 atoms): 1,909 s on 32 vCPUs (AMD EPYC).", "LAK bands of the undoped cell with carriers in a uniform background in VASP (112 atoms): 1,842 s on 32 vCPUs (AMD EPYC).", "r²SCAN stress of the doped cell in VASP (112 atoms): 2,091 s on 32 vCPUs (Intel Xeon).", "r²SCAN stress of the undoped cell in VASP (112 atoms): 1,818 s on 32 vCPUs (AMD EPYC)."]}